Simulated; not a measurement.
{"formula": "CaAu3Ga", "space_group": "Pa-3", "property": "surface energy and work function", "of": {"face": "(1 1 0)", "termination": "half a plane of Ca2Ga2, with Au at 0.40 Å beneath it as cut"}, "method": {"name": "r²SCAN on a slab", "program": "dft", "known_error": "In our r²SCAN tests, work functions were 0.2 eV too low on average and up to 0.7 (37 faces of 16 crystals), and five elements' mean surface energies within 21% of measurement; compounds' are untested."}, "notes": ["The surface stress is rough: in our test on one face of a metal, it went from 0.8 to 1.9 N/m with the mesh and the thickness.", "The cut leaves half of one plane on each side, and a face that ends in a whole plane can have very different values.", "The cut breaks 20.1 Ca–Au (3.12 to 3.46 Å), 6.7 Au–Au (2.84 to 3.04 Å), 6.7 Au–Ga (2.58 to 2.71 Å), 5.0 Ca–Ga (3.27 Å) and 1.7 Ca–Ca (3.52 Å) bonds per nm², for the two new faces together.", "The slab is bare and stoichiometric. A learned potential (PET-OMat) chose its cut and starting positions, from which r²SCAN relaxed it, with its middle held. A reconstruction may have been missed, and no other thickness was tried.", "The values leave out spin–orbit coupling."], "values": {"surface_energy_J_per_m2": 0.89, "work_function_eV": 3.52, "tensile_surface_stress_averaged_over_directions_N_per_m": 1.3, "outer_atoms_move_out_from_slab_middle_A": {"Ca": -0.23, "Ga": -0.19}}, "structure": {"cell": {"a": 9.196}, "sites": [["Ca", "8c", 0.1104, 0.1104, 0.1104], ["Au", "24d", 0.071, 0.7369, 0.1327], ["Ga", "8c", 0.384, 0.384, 0.384]], "relaxed_in": "r²SCAN", "starting_structure": "a measured one from the Crystallography Open Database", "slab": {"atoms": 80, "thickness_A": 13.0, "surface_cell": {"a": 9.2, "b": 13.01, "gamma": 90.0}}}, "ground_state": {"method": "r²SCAN", "program": "dft", "energy_above_hull_meV_per_atom": 0, "magnetic_order": "none"}, "notes_on_the_results": {"notes": ["Relaxing forms new Au–Ga bonds of 2.73 Å in place of severed ones.", "Another cut of this face gives 0.91 J/m², as the mean of its two sides."]}, "run_times": {"this_property": ["The learned potential PET-OMat, first guess at the structure, which DFT may not use (40 atoms): 13 s on 4 vCPUs (AMD EPYC).", "The learned potential PET-OMat, screening and relaxations of candidate slabs, 4 runs: from 79 s (at most 112 atoms, 1 face) to 3.7 min (at most 125 atoms, 3 faces) on 16 vCPUs (AMD EPYC), summing to 9.4 min.", "r²SCAN relaxation in a fixed cell, 5 runs (80 atoms, cell with vacuum): from 8.8 min (9 k-points, 5 steps) to 60 min (12 k-points, 5 steps) on 16 vCPUs, summing to 2.7 h.", "r²SCAN single point, 5 runs: from 2.3 min (40 atoms, 300 k-points) to 6.8 min (80 atoms, 36 k-points, cell with vacuum) on 16 vCPUs, summing to 22 min.", "r²SCAN single point, 3 runs: from 2.2 min (40 atoms, 325 k-points) to 21 min (80 atoms, 30 k-points, cell with vacuum) on 32 vCPUs, summing to 28 min.", "Together these used 66 vCPU-hours.", "These runs were for 5 cuts of its faces together."]}}